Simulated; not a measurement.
{"formula": "C6H8Cu2I2N2", "space_group": "P-1", "property": "effective masses", "method": {"name": "r²SCAN+rVV10 without spin–orbit coupling or phonons, as the bare bands' conductivity masses, averaged over each edge's carriers at 300 K", "program": "The DFT code and BoltzTraP2 26.3.1"}, "notes": ["A carrier's mass is the harmonic mean over directions.", "The distance to the next band is the least at one k-point, among the states within 0.1 eV of the edge.", "A density-of-states mass gives the effective density of states at 300 K, and can lie under the conductivity mass where a band isn't parabolic.", "Spin–orbit coupling on its heavy atoms can change the masses markedly.", "Coordinates of k are in the reciprocal axes of the conventional cell.", "The remaining notes are on the crystal's structure and ground state.", "Another structure of this formula may hold other molecules, as an isomer does, and then isn't a form of the same compound.", "r²SCAN binds monovalent Cu in halides too weakly against divalent Cu and the metal, by 0.3 to 0.5 eV for each Cu atom in our tests against measurement. So it makes the real CuCl, CuBr and CuI unstable, and halides with less Cu too stable.", "r²SCAN+rVV10 puts Cu's and Ag's filled d levels too high, so such a compound's gap is typically 0.6 to 1.1 eV too narrow, and can close."], "caution": "Some of these results are doubtful; see the notes after them.", "structure": {"cell": {"a": 7.36, "b": 7.482, "c": 9.715, "alpha": 97.41, "beta": 107.79, "gamma": 97.7}, "sites": [["N", "2i", 0.1279, 0.3323, 0.3112], ["N", "2i", 0.3568, 0.9414, 0.1733], ["H", "2i", 0.0553, 0.5346, 0.8306], ["H", "2i", 0.0353, 0.3073, 0.369], ["H", "2i", 0.0933, 0.9997, 0.7751], ["H", "2i", 0.1251, 0.386, 0.1066], ["H", "2i", 0.1976, 0.6806, 0.1199], ["H", "2i", 0.1962, 0.2224, 0.3107], ["H", "2i", 0.3387, 0.2541, 0.953], ["H", "2i", 0.5042, 0.2064, 0.2065], ["Cu", "2i", 0.3438, 0.5554, 0.435], ["Cu", "2i", 0.4917, 0.8998, 0.3788], ["C", "2i", 0.0195, 0.3491, 0.1615], ["C", "2i", 0.1256, 0.8169, 0.933], ["C", "2i", 0.1656, 0.9815, 0.8865], ["C", "2i", 0.2246, 0.8053, 0.0776], ["C", "2i", 0.302, 0.1245, 0.9857], ["C", "2i", 0.3951, 0.0992, 0.1269], ["I", "2i", 0.2008, 0.849, 0.4813], ["I", "2i", 0.3871, 0.4119, 0.686]], "relaxed_in": "r²SCAN+rVV10", "starting_structure": "a measured one from the Crystallography Open Database"}, "values": {"electron_mass_mₑ": 16, "electron_masses_by_direction_mₑ": {"at 22° from [101]": 12, "at 6° from [10−1]": 16, "at 11° from the normal to the ac plane": 26}, "electron_mass_within_layers_mₑ": 17, "electron_density_of_states_mass_mₑ": 11, "effective_density_of_conduction_states_at_300_K_per_cm3": 9e+20, "conduction_bottom_at": "near k = (0.4, 0.35, 0)", "distance_to_the_next_conduction_band_eV": 0.09, "hole_mass_mₑ": 6.2, "hole_masses_by_direction_mₑ": {"at 7° from b": 3.0, "at 15° from a": 7.8, "at 3° from the normal to the ab plane": 45}, "hole_mass_within_layers_mₑ": 5.4, "hole_density_of_states_mass_mₑ": 8.5, "effective_density_of_valence_states_at_300_K_per_cm3": 6.3e+20, "valence_top_at": "near k = (0.18, 0.06, 0.03)", "distance_to_the_next_valence_band_eV": 0.01}, "ground_state": {"method": "r²SCAN+rVV10", "program": "dft", "energy_above_hull_meV_per_atom": 194, "magnetic_order": "none"}, "notes_on_the_results": {"notes": ["With spin–orbit coupling the valence top is at Γ, so the holes' masses may differ from these.", "The remaining notes are on the crystal's structure and ground state.", "Its volume ends 7% smaller than in the measured structure from which it began. The calculation leaves out thermal and zero-point expansion.", "Another structure of this formula, a measured one (COD 7217320) in space group Pcca, lies 11 meV per atom below the crystal."], "on_the_method": {"known_error": "We have no test on bands as narrow as its electrons' and holes', whose masses depend strongly on the functional, and whose real carriers often hop as small polarons."}}, "run_times": {"this_property": ["r²SCAN+rVV10 single point with band energies, 6 runs (40 atoms, 18 k-points): from 8 s (bands at 2 k-points) to 49 s (bands at 320 k-points) on 16 vCPUs (AMD EPYC), summing to 2.8 min.", "BoltzTraP2, band interpolation and Boltzmann transport (40 atoms, 8 bands, 323 irreducible k-points): 4 s on 4 vCPUs (Intel Xeon).", "Together these used 45 vCPU-minutes."]}}